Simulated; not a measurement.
{"formula": "LaScPd6", "space_group": "P4/mmm", "property": "electric field gradients and quadrupole couplings", "method": {"name": "r²SCAN", "program": "our DFT code", "known_error": "In our tests on 74 crystals, 83 quadrupole couplings of various elements lay typically 10% from the measured ones, and within 25% four times in five, though small ones can be far off."}, "notes": ["The gradients are for atoms at rest. Vzz is the tensor's principal value of largest size. A coupling is the size of eQVzz/h, for the isotope's tabulated quadrupole moment Q (Stone, IAEA, INDC(NDS)-0833, 2021). A site's number counts its element's sites in the structure's order."], "caution": "Some of these results are doubtful; see the notes after them.", "structure": {"cell": {"a": 4.106, "c": 8.115}, "sites": [["La", "1a", 0, 0, 0], ["Sc", "1b", 0, 0, 0.5], ["Pd", "1c", 0.5, 0.5, 0], ["Pd", "1d", 0.5, 0.5, 0.5], ["Pd", "4i", 0, 0.5, 0.2666]], "relaxed_in": "r²SCAN", "starting_structure": "a calculated one from the Alexandria database"}, "values": {"sites": {"La": {"Vzz_1e21_V_per_m2": -1.84, "asymmetry": 0.0, "isotope": "139La", "quadrupole_coupling_size_MHz": 9.16, "highest_NQR_line_MHz": 1.96}, "Sc": {"Vzz_1e21_V_per_m2": -0.14, "asymmetry": 0.0, "Vzz_axis": "along c", "isotope": "45Sc", "quadrupole_coupling_size_MHz": 0.732, "highest_NQR_line_MHz": 0.157}, "Pd1": {"Vzz_1e21_V_per_m2": -15.1, "asymmetry": 0.0, "isotope": "105Pd", "quadrupole_coupling_size_MHz": 241, "highest_NQR_line_MHz": 72.3}, "Pd2": {"Vzz_1e21_V_per_m2": -6.87, "asymmetry": 0.0, "isotope": "105Pd", "quadrupole_coupling_size_MHz": 110, "highest_NQR_line_MHz": 32.9}, "Pd3": {"Vzz_1e21_V_per_m2": -11.5, "asymmetry": 0.03, "isotope": "105Pd", "quadrupole_coupling_size_MHz": 183, "highest_NQR_line_MHz": 54.9}}}, "ground_state": {"method": "r²SCAN", "program": "our DFT code", "energy_above_hull_meV_per_atom": 9, "magnetic_order": "none"}, "notes_on_the_results": {"notes": ["At Sc, a coarser mesh of k-points changes the gradient by 11%.", "The gradient at Pd1, Pd2 and Pd3 is what is left of large parts that cancel. In our repeats of gradients over 0.3 × 10²¹ V/m² that passed our other checks, our DFT code's and VASP's sizes differed by over a quarter at 3 of 36 sites of Pd and 12 of 55 of Pt.", "At La, Pd1, Pd2 and Pd3, a coarser mesh of k-points may change the gradient by up to a quarter, or by 0.04 × 10²¹ V/m² where it is small."]}, "run_times": {"this_property": ["Our DFT code, r²SCAN single point with electric field gradients (8 atoms, 2,744 k-points): 15 s on 16 vCPUs (AMD EPYC).", "Our DFT code, r²SCAN single point with electric field gradients (8 atoms, 1,352 k-points): 35 s on 4 vCPUs (AMD EPYC).", "Together these used 6.3 vCPU-minutes."]}}